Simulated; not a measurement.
{"formula": "LiAg2F4", "space_group": "Fddd", "property": "relaxed structure and formation energy", "method": {"name": "r²SCAN", "program": "dft", "known_error": "On oxides and halides in our tests, it missed measured formation enthalpies by 0.07 eV per atom and volumes by 1% on average. Its competing phases and elements may have used any of our builds. Put on one zero, their energies agreed within 0.13 meV per atom in nine of ten, but about one magnetic run in fifty ended in another state."}, "notes": ["A learned potential took the relaxation's first steps, and DFT finished it. No distortion of lower symmetry was looked for, except any that an order of spins or orbitals brings, so the crystal may be unstable against one.", "The hull is built from a list of measured and predicted phases of these elements, in the same method. Most of those were relaxed by a learned potential and then loosely by DFT, which in a few left the potential's cell as it was.", "In our tests the cohesive energies of 22 transition metals missed by 0.4 eV per atom on average, and a compound carries its elements' errors in proportion.", "The formation energy is relative to bcc Li, fcc Ag and F₂ molecules.", "Without a U, r²SCAN can turn an insulating oxide or halide with moments into a metal.", "r²SCAN can give a metal moments that are too large, or that the real one lacks, and can choose the wrong order."], "caution": "Some of these results are doubtful; see the notes after them.", "structure": {"origin_choice": 2, "cell": {"a": 6.186, "b": 9.836, "c": 12.27}, "sites": [["Li", "8a", 0.125, 0.125, 0.125], ["Ag", "16f", 0.125, 0.4684, 0.125], ["F", "32h", 0.0476, 0.2597, 0.4528]], "relaxed_in": "r²SCAN", "before_relaxation": {"source": "a calculated one from the Materials Project", "space_group": "Fddd", "origin_choice": 2, "cell": {"a": 6.348, "b": 10.346, "c": 12.422}, "sites": [["Li", "8a", 0.125, 0.125, 0.125], ["Ag", "16f", 0.125, 0.4686, 0.125], ["F", "32h", 0.0512, 0.2611, 0.4525]]}}, "values": {"formation_energy_eV_per_atom": -1.769, "energy_above_hull_meV_per_atom": 42, "cohesive_energy_eV_per_atom": 3.32, "band_gap_eV": 0.0, "states_at_fermi_level_per_eV_per_atom": 0.25, "unenhanced_sommerfeld_coefficient_mJ_per_K2_per_mol_of_atoms": 0.58, "density_g_per_cm3": 5.31, "volume_Å3_per_atom": 13.33, "magnetic_order": "ferromagnetic", "kind_of_order_is_decided_in_this_method": false, "net_moment_μB_per_formula_unit": 1.0, "dimensions_of_bonding": 3, "is_polar": false, "nearest_neighbours_Å": {"Li–F": 1.83, "Ag–F": 2.18}, "neighbours": {"Li": "4 F at 1.83 Å [LiF₄ tetrahedron, angles 103 to 117°]", "Ag": "6 F (2 at 2.18, 2 at 2.28 and 2 at 2.66 Å) and 1 Ag at 3.08 Å", "F": "1 Li at 1.83 Å and 3 Ag (1 at 2.18, 1 at 2.28 and 1 at 2.66 Å)"}, "shortest_distances_of_other_pairs_Å": {"Li–Ag": 3.38}, "lowest_mixture_of_other_formulas": [{"formula": "Ag3F4", "space_group": "I-42d", "share_of_atoms": 0.5, "formation_energy_eV_per_atom": -1.241, "structure_is_by_analogy": true}, {"formula": "LiF", "space_group": "Fm-3m", "share_of_atoms": 0.286, "formation_energy_eV_per_atom": -3.171, "structure_is_from": "the Materials Project"}, {"formula": "AgF2", "space_group": "Pbca", "share_of_atoms": 0.214, "formation_energy_eV_per_atom": -1.328, "structure_is_from": "the Materials Project"}], "energy_above_that_mixture_meV_per_atom": 42}, "notes_on_the_results": {"notes": ["The states at the Fermi level are averaged over about 0.1 eV. Its bands overlap so little that this average may be what gives it most of them, so they and the Sommerfeld coefficient are only rough.", "Another state ties with parallel spins, which are shown by convention.", "Through its 4 F, Li shares edges with 2 Ag, and corners with 8 Ag. Through its 6 F, Ag shares edges with 1 Li and 4 Ag, and corners with 4 Li and 4 Ag (Ag–F–Ag 121°).", "Another structure of this formula, one from the Materials Project in space group Pnma, lies 12 meV per atom above the crystal.", "The magnetic order is undecided, since the lowest states are too close to rank with confidence.", "The gap depends on the order: in r²SCAN and on the same k-points, another state, with opposed spins and no net moment, has a gap of 0.32 eV.", "It has no gap, as the valence and conduction bands overlap, by at least 0.10 eV."]}, "run_times": {"relaxation_and_ground_state": ["The learned potential PET-MAD, first guess at the structure, which DFT may not use (14 atoms): 22 s on 4 vCPUs (AMD EPYC).", "r²SCAN single point, 5 runs (14 atoms): from 6 s (189 k-points, light settings) to 61 s (189 k-points, spin-polarised, light settings) on 4 vCPUs, summing to 2.8 min.", "r²SCAN single point, 14 runs (spin-polarised): from 5 s (14 atoms, 6×6×6 k-mesh, light settings) to 58 s (28 atoms, 240 k-points) on 16 vCPUs, summing to 4.7 min.", "r²SCAN relaxation, 5 runs (spin-polarised): from 13 s (28 atoms, 60 k-points, 5 steps) to 98 s (28 atoms, 240 k-points, 4 steps) on 16 vCPUs, summing to 4.0 min.", "r²SCAN single point with band energies, 5 runs (14 atoms, 480 k-points, spin-polarised): from 11 s (bands at 27 k-points) to 63 s (bands at 626 k-points) on 16 vCPUs, summing to 2.4 min.", "Together these used 3.2 vCPU-hours."]}}